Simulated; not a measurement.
{"material": "amorphous SiO₂/largely crystalline HfO₂ with an oxide layer of 75% Zr and 25% Ta", "family": "dipole layers between amorphous silica and largely crystalline hafnia", "design": {"dopant": "Zr", "codopant": "Ta", "share": 25}, "added_cations_1e14_per_cm2": {"Ta": 1.81, "Zr": 5.44}, "method": "Learned potentials made this structure. NEP89 quenched the two films, and PET-MAD relaxed them, and then, with every mass set to 25 u, melted the middle of the stack at 5000 K, held it at 3200 K for 4.5 ps, cooled it to 1400 K in 9 ps and then to 100 K, and relaxed it. r²SCAN at 500 eV (PAW, Γ point, dipole correction) then relaxed it for up to 12 steps, towards 0.12 eV/Å. Atoms tagged 0 stayed where the potentials put them, and those tagged 2 moved as one body. The undoped stacks' and crystalline oxides' values were calculated beforehand in the DFT code, with the same PAW files. A threshold shift is the vacuum step of a blank, which is the same stack with a layer of HfO₂, less this stack's.", "check_against_measurements": "This method missed its check: for six elements, differences between mean shifts were 0.32 V off, where 0.25 was allowed and predicting no change gives 0.44. That supports a large change's direction, and not its size. The other quantities are unchecked. No measured shift was compared for Zr.", "limits": "There is no silicon channel, gate metal or fixed charge, and the layer was put at the interface by hand. The potentials have no explicit long-range electrostatics. PET-MAD's energies favour large dipoles more than r²SCAN's do, so it probably exaggerates differences between layers. The slab's free faces can set its gap. The melt's height is fixed by an assumed volume for each oxide, which the added thickness mostly repeats.", "note": "This is one small glass. Its step scatters from glass to glass by 0.6 to 1.2 V, depending on the layer, so only the mean of many is a prediction. A state's shares are as the DFT code divides it among the atoms, and another division would give other shares.", "zero_of_the_shifts": "The blank only adds HfO₂ to HfO₂, which should shift nothing, yet its vacuum step lies 0.26 ± 0.05 V from that of the stack with no layer, for an unknown cause. So the zero of these shifts is unsure by about that much, and those from the blank were mostly more negative than the measured ones. This layer's mean shift is negative from the blank and positive from the stack with no layer, so the calculation doesn't show which way it moves a threshold.", "threshold_shift_of_all_cells_V": {"mean": -0.126, "standard_error": 0.059, "cells": 127, "mean_from_the_stack_with_no_layer": 0.139}, "r2SCAN": {"vacuum_step_hafnia_less_silica_eV": -0.368, "slab_gap_eV": 3.661, "highest_filled_state_shares": {"O": 0.94, "Si": 0.0, "Hf": 0.05, "Zr": 0.0, "Ta": 0.0}, "lowest_empty_state_shares": {"O": 0.34, "Si": 0.02, "Hf": 0.0, "Zr": 0.01, "Ta": 0.62}, "threshold_shift_V": -0.086, "largest_force_left_eV_per_angstrom": 0.085, "dopants": {"Ta": {"effective_coordination_number": 4.77, "oxygen_bond_angstrom": 1.921, "share_of_its_oxygens_on_Si": 0.78, "share_of_its_oxygens_on_Hf": 0.22}, "Zr": {"effective_coordination_number": 5.44, "oxygen_bond_angstrom": 2.096, "share_of_its_oxygens_on_Si": 0.38, "share_of_its_oxygens_on_Hf": 0.65}}, "Si_O_Si_bridges": 38, "oxygens_on_one_Si": 20, "O_O_bonds": 0}, "structure_from_the_learned_potentials": {"cell_angstrom": [10.5, 10.5, 30.0], "elements": "O O Si Si Si O O O Si O O Si O O Si O Si O Si Si O O O O O Si O Si O O O O Si O Si Si O O Si O O O O Si O O O O O O Si O O Si O O O O O O Si O Si O Si Si O O O Si Si O O O O O O O Hf O O Hf O Hf O Hf Hf O Hf O Hf Hf O O Hf O O O Hf O O O O O O Hf O O Hf O O Hf O O Hf O Hf O Hf O Hf Hf Hf O Hf O Hf O O O Hf O O O O O O O O O Hf O O Hf O Zr O O Zr O O O O O Ta Zr O Zr Zr O O Ta O O O O Zr O O", "tags": "1110001110011001101110100001111000000010001001111010111100111110101110002211112111212211122112112221222112211121111121111221221112121211221111121111111111111111111111111", "positions_angstrom": [[9.382, 1.037, 10.627], [8.205, 4.332, 15.002], [2.895, 7.66, 12.435], [5.177, 0.056, 7.092], [10.236, 8.836, 7.477], [8.065, 0.122, 8.791], [1.814, 7.705, 11.244], [1.335, 0.176, 11.031], [6.221, 0.206, 12.938], [1.141, 4.42, 7.871], [4.697, 5.555, 5.911], [0.71, 6.551, 10.963], [0.603, 8.865, 17.149], [2.021, 5.082, 5.506], [1.091, 3.98, 6.305], [5.511, 4.998, 10.776], [7.92, 7.636, 16.04], [6.965, 6.523, 7.054], [9.088, 10.109, 9.901], [4.807, 4.174, 9.593], [0.92, 6.346, 9.383], [5.476, 10.496, 8.655], [8.049, 6.867, 9.421], [4.266, 1.364, 6.692], [8.49, 2.088, 7.062], [3.159, 6.142, 6.037], [2.283, 10.496, 5.721], [5.181, 0.903, 10.003], [2.181, 6.713, 13.55], [2.192, 2.541, 10.408], [3.238, 4.707, 9.562], [9.384, 10.019, 6.682], [2.674, 8.983, 6.235], [4.204, 9.258, 6.812], [2.622, 1.268, 6.705], [8.585, 3.684, 6.718], [8.774, 4.814, 7.898], [2.877, 6.382, 7.624], [2.263, 0.967, 9.92], [6.706, 0.15, 6.485], [2.934, 7.616, 5.353], [1.292, 8.655, 7.066], [2.223, 4.336, 14.95], [8.154, 0.487, 7.213], [1.854, 2.555, 6.126], [8.4, 9.063, 10.924], [5.065, 2.55, 9.755], [5.456, 9.404, 13.488], [6.055, 5.088, 13.235], [9.471, 7.399, 7.285], [3.022, 5.42, 14.098], [7.084, 4.106, 6.127], [7.004, 6.998, 11.776], [9.014, 4.75, 16.331], [6.07, 0.55, 11.315], [4.372, 7.045, 12.093], [10.009, 3.853, 5.872], [5.543, 4.683, 8.275], [0.083, 2.943, 12.142], [10.136, 0.684, 13.019], [8.278, 7.445, 10.901], [5.618, 3.367, 15.588], [9.423, 1.816, 12.041], [2.164, 1.002, 8.264], [5.694, 6.057, 11.979], [2.068, 5.464, 8.687], [1.16, 5.134, 11.577], [3.691, 0.407, 10.377], [3.366, 4.431, 12.798], [8.352, 6.4, 7.917], [6.032, 5.204, 6.801], [10.206, 9.215, 9.058], [9.465, 3.21, 23.003], [1.959, 10.071, 22.384], [10.101, 1.62, 21.181], [5.849, 5.258, 18.139], [7.769, 0.083, 13.344], [3.566, 4.823, 17.161], [3.401, 8.471, 22.832], [4.916, 6.929, 19.717], [7.711, 4.386, 20.928], [6.761, 10.237, 18.01], [10.043, 8.554, 24.647], [5.93, 3.636, 21.68], [1.99, 1.476, 24.309], [3.17, 1.434, 22.646], [9.18, 10.282, 14.682], [5.04, 5.468, 21.878], [5.359, 5.247, 16.306], [4.219, 3.253, 22.798], [8.776, 1.291, 22.798], [0.648, 10.496, 20.709], [2.988, 10.333, 18.55], [6.9, 4.627, 23.543], [6.047, 10.331, 21.737], [8.09, 0.8, 18.907], [9.856, 6.904, 22.761], [7.302, 7.617, 24.574], [6.027, 6.491, 23.622], [5.699, 9.327, 19.498], [9.97, 10.046, 22.507], [1.594, 3.426, 22.509], [2.07, 8.522, 24.462], [6.922, 1.818, 22.003], [3.214, 1.957, 16.841], [0.716, 6.797, 24.222], [1.813, 6.686, 22.524], [2.176, 1.538, 20.741], [6.659, 7.498, 20.496], [2.835, 8.287, 20.888], [1.982, 4.901, 24.532], [3.8, 1.738, 19.138], [10.167, 3.288, 19.073], [8.59, 0.873, 16.197], [8.892, 4.92, 19.405], [8.657, 8.396, 14.849], [8.809, 5.114, 22.763], [8.134, 6.832, 19.34], [1.053, 3.324, 20.515], [2.881, 9.193, 12.984], [1.312, 6.731, 20.463], [3.113, 5.047, 22.823], [0.601, 3.259, 24.203], [6.017, 10.05, 16.07], [8.472, 8.414, 23.169], [9.985, 1.294, 24.49], [3.747, 8.421, 18.972], [10.291, 5.013, 21.046], [0.359, 0.498, 18.741], [7.469, 10.207, 23.166], [4.033, 5.17, 19.125], [10.006, 5.085, 24.543], [4.225, 8.091, 17.088], [5.486, 8.262, 22.385], [7.532, 6.737, 22.168], [0.165, 8.516, 20.075], [4.031, 6.637, 23.884], [4.397, 10.395, 23.07], [8.886, 6.406, 16.558], [7.675, 9.109, 21.056], [9.829, 7.93, 18.328], [4.623, 1.005, 20.83], [2.51, 4.986, 20.76], [0.777, 10.144, 24.096], [0.039, 6.158, 18.817], [1.851, 3.579, 16.76], [8.314, 4.011, 17.609], [8.033, 8.64, 17.373], [6.855, 3.414, 13.855], [8.092, 2.584, 12.509], [5.696, 1.547, 13.81], [2.539, 6.761, 18.873], [6.433, 7.109, 15.738], [0.702, 1.77, 16.558], [1.888, 3.449, 12.003], [9.5, 1.752, 17.87], [3.469, 10.258, 15.532], [1.726, 0.021, 16.827], [4.866, 1.312, 15.868], [2.355, 1.79, 13.147], [5.45, 1.308, 17.883], [1.597, 0.128, 13.006], [4.843, 3.438, 19.926], [9.714, 6.891, 11.434], [0.854, 10.115, 14.723], [4.191, 6.252, 14.882], [4.753, 8.588, 15.245], [2.356, 3.303, 18.866], [0.057, 4.401, 16.414]]}, "structure_after_r2SCAN": {"cell_angstrom": [10.5, 10.5, 30.0], "elements": "O O Si Si Si O O O Si O O Si O O Si O Si O Si Si O O O O O Si O Si O O O O Si O Si Si O O Si O O O O Si O O O O O O Si O O Si O O O O O O Si O Si O Si Si O O O Si Si O O O O O O O Hf O O Hf O Hf O Hf Hf O Hf O Hf Hf O O Hf O O O Hf O O O O O O Hf O O Hf O O Hf O O Hf O Hf O Hf O Hf Hf Hf O Hf O Hf O O O Hf O O O O O O O O O Hf O O Hf O Zr O O Zr O O O O O Ta Zr O Zr Zr O O Ta O O O O Zr O O", "tags": "1110001110011001101110100001111000000010001001111010111100111110101110002211112111212211122112112221222112211121111121111221221112121211221111121111111111111111111111111", "positions_angstrom": [[9.421, 1.012, 10.62], [8.26, 4.146, 15.058], [2.897, 7.55, 12.505], [5.177, 0.056, 7.092], [10.236, 8.836, 7.477], [8.065, 0.122, 8.791], [1.805, 7.594, 11.326], [1.362, 0.108, 11.023], [6.268, 0.111, 12.937], [1.141, 4.42, 7.871], [4.697, 5.555, 5.911], [0.697, 6.462, 10.994], [0.828, 8.715, 17.181], [2.021, 5.082, 5.506], [1.091, 3.98, 6.305], [5.519, 4.968, 10.782], [8.111, 7.464, 16.1], [6.965, 6.523, 7.054], [9.088, 10.093, 9.9], [4.811, 4.161, 9.593], [0.924, 6.329, 9.406], [5.476, 10.496, 8.655], [8.047, 6.853, 9.42], [4.266, 1.364, 6.692], [8.49, 2.088, 7.062], [3.159, 6.142, 6.037], [2.283, 10.496, 5.721], [5.201, 0.888, 10.018], [2.209, 6.592, 13.627], [2.168, 2.505, 10.427], [3.239, 4.685, 9.548], [9.384, 10.019, 6.682], [2.674, 8.983, 6.235], [4.204, 9.258, 6.812], [2.622, 1.268, 6.705], [8.585, 3.684, 6.718], [8.774, 4.814, 7.898], [2.877, 6.382, 7.624], [2.268, 0.932, 9.93], [6.706, 0.15, 6.485], [2.934, 7.616, 5.353], [1.292, 8.655, 7.066], [2.422, 4.184, 15.016], [8.154, 0.487, 7.213], [1.854, 2.555, 6.126], [8.404, 9.037, 10.917], [5.08, 2.539, 9.766], [5.475, 9.313, 13.448], [6.119, 5.01, 13.236], [9.471, 7.399, 7.285], [3.11, 5.328, 14.144], [7.084, 4.106, 6.127], [7.001, 6.97, 11.777], [9.159, 4.549, 16.34], [6.106, 0.497, 11.314], [4.377, 6.953, 12.14], [10.009, 3.853, 5.872], [5.543, 4.683, 8.275], [0.118, 2.83, 12.282], [10.154, 0.513, 12.998], [8.277, 7.418, 10.906], [5.701, 3.248, 15.572], [9.47, 1.705, 12.077], [2.164, 1.002, 8.264], [5.717, 5.999, 12.003], [2.068, 5.464, 8.687], [1.118, 5.029, 11.586], [3.71, 0.402, 10.381], [3.386, 4.371, 12.794], [8.352, 6.4, 7.917], [6.032, 5.204, 6.801], [10.206, 9.215, 9.058], [9.833, 3.083, 23.027], [2.327, 9.943, 22.408], [10.456, 1.5, 21.192], [6.106, 5.112, 18.058], [7.798, -0.044, 13.421], [3.754, 4.738, 17.188], [3.769, 8.344, 22.856], [5.262, 6.797, 19.696], [8.077, 4.236, 20.937], [7.047, 10.159, 17.966], [10.411, 8.427, 24.671], [6.287, 3.499, 21.685], [2.358, 1.348, 24.333], [3.538, 1.307, 22.67], [9.252, 10.148, 14.727], [5.423, 5.352, 21.888], [5.502, 5.145, 16.274], [4.587, 3.125, 22.822], [9.144, 1.164, 22.822], [1.004, 10.369, 20.731], [3.217, 10.201, 18.616], [7.268, 4.499, 23.567], [6.416, 10.229, 21.762], [8.288, 0.727, 18.986], [10.224, 6.777, 22.785], [7.67, 7.49, 24.598], [6.395, 6.363, 23.646], [6.025, 9.215, 19.474], [10.338, 9.918, 22.531], [1.962, 3.299, 22.533], [2.438, 8.395, 24.486], [7.279, 1.691, 22.036], [3.38, 1.845, 16.871], [1.084, 6.67, 24.246], [2.181, 6.559, 22.548], [2.521, 1.418, 20.766], [6.972, 7.375, 20.542], [3.198, 8.16, 20.92], [2.35, 4.774, 24.556], [4.105, 1.618, 19.183], [10.559, 3.188, 19.048], [8.732, 0.643, 16.341], [9.24, 4.79, 19.416], [8.853, 8.244, 14.912], [9.177, 4.987, 22.787], [8.445, 6.673, 19.392], [1.396, 3.204, 20.555], [2.879, 9.092, 13.014], [1.652, 6.613, 20.498], [3.481, 4.92, 22.847], [0.969, 3.132, 24.227], [6.204, 9.936, 16.034], [8.84, 8.286, 23.193], [10.353, 1.166, 24.514], [4.083, 8.314, 19.01], [10.636, 4.888, 21.055], [0.569, 0.34, 18.779], [7.837, 10.08, 23.19], [4.34, 5.05, 19.13], [10.374, 4.957, 24.568], [4.445, 7.949, 17.106], [5.854, 8.135, 22.409], [7.897, 6.614, 22.19], [0.504, 8.388, 20.129], [4.399, 6.51, 23.908], [4.765, 10.268, 23.094], [9.011, 6.19, 16.602], [8.01, 8.993, 21.053], [10.085, 7.819, 18.419], [4.97, 0.901, 20.859], [2.86, 4.87, 20.791], [1.145, 10.016, 24.12], [0.356, 6.066, 18.827], [2.018, 3.468, 16.848], [8.585, 3.77, 17.669], [8.238, 8.463, 17.429], [6.895, 3.307, 13.852], [8.127, 2.453, 12.528], [5.74, 1.449, 13.798], [2.862, 6.654, 18.918], [6.611, 7.004, 15.732], [0.876, 1.651, 16.629], [1.905, 3.369, 12.051], [9.711, 1.654, 17.948], [3.62, 10.111, 15.591], [1.898, -0.109, 16.905], [4.994, 1.186, 15.883], [2.433, 1.689, 13.133], [5.664, 1.167, 17.862], [1.629, 0.045, 13.018], [5.17, 3.32, 19.942], [9.701, 6.839, 11.446], [0.919, 10.088, 14.766], [4.299, 6.177, 14.868], [4.938, 8.477, 15.277], [2.688, 3.193, 18.916], [0.215, 4.247, 16.333]]}, "run_times": ["melt and quench of 2 cells with the learned potential PET-MAD, 64 runs (169 atoms): 3,575 to 5,745 s each on 4 vCPUs (AMD EPYC).", "r²SCAN relaxation, 128 runs (169 atoms): 101 to 1,097 s each on 16 vCPUs (AMD EPYC, Intel Xeon).", "HSE06 single point, 4 runs (169 atoms): 649 to 826 s each on 16 vCPUs (AMD EPYC, Intel Xeon)."]}